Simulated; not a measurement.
{"formula": "AuIn4S3", "space_group": "Pmmn", "property": "relaxed structure and formation energy", "method": {"name": "r²SCAN+rVV10", "program": "dft"}, "notes": ["The values with spin–orbit coupling rest on a further run, with no atom moved. All the others leave it out.", "The hull is built from a list of measured and predicted phases of these elements, in the same method. Most of those were relaxed by a learned potential and then loosely by DFT, which in a few left the potential's cell as it was.", "In our tests the cohesive energies of 22 transition metals missed by 0.4 eV per atom on average, and a compound carries its elements' errors in proportion.", "The states at the Fermi level are averaged over about 0.1 eV.", "A label such as In1 counts that element's sites, in the structure's order.", "The formation energy is relative to fcc Au, fcc In and orthorhombic S₈.", "Our list of phases has no other structure of this formula, so none was compared."], "values": {"formation_energy_eV_per_atom": -0.474, "energy_above_hull_meV_per_atom": 122, "cohesive_energy_eV_per_atom": 3.43, "band_gap_eV": 0.0, "states_at_fermi_level_per_eV_per_atom": 0.22, "unenhanced_sommerfeld_coefficient_mJ_per_K2_per_mol_of_atoms": 0.51, "density_g_per_cm3": 6.44, "volume_Å3_per_atom": 24.24, "magnetic_order": "none", "formation_energy_with_spin_orbit_eV_per_atom": -0.475, "band_gap_with_spin_orbit_eV": 0.0, "states_at_fermi_level_with_spin_orbit_per_eV_per_atom": 0.22, "dimensions_of_bonding": 3, "is_polar": false, "nearest_neighbours_Å": {"In–S": 2.55, "Au–In": 2.65}, "neighbours": {"Au": "5 In (1 at 2.65, 2 at 2.75 and 2 at 2.77 Å)", "In1": "4 S (2 at 2.55 and 2 at 2.80 Å) and 1 Au at 2.65 Å [InS₄, all to one side, with angles of 85, 107 and 164°]", "In2": "2 Au at 2.77 Å and 3 S (1 at 2.85 and 2 at 3.23 Å) [InS₃, flat, with angles of 70 and 145°]", "In3": "4 S (1 at 2.55, 1 at 2.56 and 2 at 2.79 Å), 1 Au at 2.75 Å and 1 In at 3.07 Å [InS₄, all to one side, with angles of 85, 100 and 165°]", "S1": "5 In (2 at 2.56, 2 at 2.80 and 1 at 2.85 Å)", "S2": "5 In (2 at 2.55, 2 at 2.79 and 1 at 3.23 Å)"}, "lowest_mixture_of_other_formulas": [{"formula": "InS", "space_group": "Pnnm", "share_of_atoms": 0.75, "formation_energy_eV_per_atom": -0.706, "structure_is_from": "the Materials Project"}, {"formula": "AuIn", "space_group": "Cmcm", "share_of_atoms": 0.25, "formation_energy_eV_per_atom": -0.265, "structure_is_from": "OQMD"}], "energy_above_that_mixture_meV_per_atom": 122}, "structure": {"origin_choice": 2, "cell": {"a": 5.536, "b": 7.83, "c": 8.949}, "sites": [["Au", "2a", 0.25, 0.25, 0.096], ["In", "2a", 0.25, 0.25, 0.7995], ["In", "2b", 0.25, 0.75, 0.9258], ["In", "4e", 0.25, 0.0537, 0.3513], ["S", "2b", 0.25, 0.75, 0.2447], ["S", "4e", 0.25, 0.5127, 0.6306]], "relaxed_in": "r²SCAN+rVV10", "before_relaxation": {"source": "a calculated one from the Alexandria database", "space_group": "Pmn2_1", "cell": {"a": 8.174, "b": 8.862, "c": 5.943}, "sites": [["Au", "2a", 0, 0.1069, 0], ["In", "2a", 0, 0.0993, 0.4883], ["In", "2a", 0, 0.8046, 0.9651], ["In", "4b", 0.21, 0.3493, 0.9621], ["S", "2a", 0, 0.7605, 0.5251], ["S", "4b", 0.247, 0.3658, 0.5195]]}}, "notes_on_the_results": {"notes": ["DFT reaches this structure both by itself and after a learned potential has taken the relaxation's first steps. No distortion of lower symmetry was looked for, except any that an order of spins or orbitals brings, so the crystal may be unstable against one.", "The crystal's relaxation began in space group Pmn2_1 with 16 atoms in the primitive cell, and ended within 0.03 Å of the higher symmetry of space group Pmmn.", "Through their 4 S, In1 and In3 each share edges with 4 In, and corners with 8 In (In–S–In 82 to 165°). Through its 3 S, In2 shares corners with 12 In (In–S–In 82 to 157°). That count leaves out Au.", "No moments survive from a start with parallel spins.", "Its electrons could fill whole bands, but these overlap the next by at least 1.40 eV."], "on_the_method": {"known_error": "On compounds with a large volume per atom in our tests, it missed measured formation enthalpies by 0.06 eV per atom and volumes by 1.7% on average. Its competing phases and elements may have used any of our builds. Put on one zero, their energies agreed within 0.13 meV per atom in nine of ten, but about one magnetic run in fifty ended in another state."}}, "run_times": {"relaxation_and_ground_state": ["The learned potential PET-MAD, first guess at the structure, which DFT may not use (16 atoms): 12 s on 4 vCPUs (AMD EPYC).", "r²SCAN+rVV10 single point, 3 runs (16 atoms): from 18 s (90 k-points, light settings) to 28 s (24 k-points, spin-polarised) on 4 vCPUs (AMD EPYC), summing to 71 s.", "r²SCAN+rVV10 single point, 2 runs (16 atoms): 8 s (90 k-points, spin-polarised, light settings) and 14 s (240 k-points) on 16 vCPUs (AMD EPYC).", "r²SCAN+rVV10 relaxation, 3 runs (16 atoms): from 11 s (54 k-points, 2 steps) to 41 s (120 k-points, 9 steps) on 16 vCPUs (AMD EPYC), summing to 69 s.", "r²SCAN+rVV10 single point with band energies (16 atoms, 120 k-points, bands at 135 k-points): 14 s on 16 vCPUs (AMD EPYC).", "r²SCAN+rVV10 single point with density of states (16 atoms, 54 k-points, 432-point k-mesh for the density of states): 13 s on 16 vCPUs (AMD EPYC).", "r²SCAN+rVV10+SOC single point with density of states (16 atoms, 54 k-points, 432-point k-mesh for the density of states): 50 s on 16 vCPUs (AMD EPYC).", "Together these used 50 vCPU-minutes."]}}